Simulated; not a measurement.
{"step": "SiH3OC(CH3)(CHC(CH3)(O))* → SiH2OC(CH3)(CHC(CH3)(O))* + H*", "face": "Mo(110)", "about": "Part of a network of reactions for the thermal atomic layer deposition of Mo on itself. The slab was cut from the crystal at rev-vdW-DF2's lattice (a = 3.149 Å), and is 6.7 Å thick, with its lowest 50% of atoms held. In rev-vdW-DF2's tests of this slab with Cl, CO and an adatom, a finer k-mesh than the energies' moved an energy of adsorption by up to 0.03 eV (1.5%), a wider cell (where the site was the same) by 0.02 eV (0.8%), and more held layers by 0.02 eV (0.9%), where the percentages are of those energies' mean size. ", "method": "Plane-wave PAW DFT in our DFT code. rev-vdW-DF2 made the structures and vibrations, from starts that learned potentials proposed, and r²SCAN+rVV10, optB88-vdW and RPBE are single points on those structures. optB88-vdW is close kin to rev-vdW-DF2, so their agreement shows little, and RPBE has no dispersion, so it binds large fragments too weakly. A star marks what is adsorbed. Each fragment is alone in its cell on a clean face, where a film that grows is crowded and rough. Energies are electronic, with no zero-point energy unless they say so. The slab is Mo64, with its lowest 32 atoms held, in a cell of 1.12 nm² by 25 Å, with a dipole correction. Its k-mesh is 2×2 shifted for structures and 3×3 for energies, which are extrapolated from a Gaussian smearing of 0.2 eV. Each energy had a search for lower electronic states. rev-vdW-DF2's also tested for a magnet, and the other methods have spin only where it found one. Wavenumbers are with the slab held still, so by the reduced mass the stretch of a bond to one of its atoms is too low, by up to about half where that atom is much the lighter. Reactants and products are each at their lowest found, and apart, from runs that aren't among those timed here. For a metal complex that any cycle doses, a whole silane, H2, O2, O3 and N2O, that is only among the forms in which it lands from the gas. Free molecules and solids were relaxed in rev-vdW-DF2 too, in cells and meshes of their own, and each method has one cutoff for them and the slab. Atoms count as bonded within 1.22 times the sum of their covalent radii plus 0.1 Å, and hollows of different stacking aren't told apart.", "search": "The learned potential PET-MAD began 18 scans and 40 guesses with the bonds half made, and refined the lowest, which it also tried at 24 other places. Another learned potential climbed from 32 copies of the lowest tops. DFT tried 3 of the lowest paths, and a lower one may exist. Moves between sites and conformers are taken to be faster than the step. One calculator jumped between all these structures, which is the likely cause of any warning on its trajectory's energy.", "known_errors": ["Against 15 barriers of small molecules on Ru, Rh, Ir and NiAl, derived from measurements (three are those of functionals that match molecular beams, one of them RPBE), the mean absolute error was 0.41 eV (46% of the mean size) in rev-vdW-DF2, 0.50 (55%) in r²SCAN+rVV10, 0.35 (39%) in optB88-vdW and 0.16 (18%) in RPBE. On average rev-vdW-DF2 put the 7 from the gas 0.56 eV (77%) too low, the 5 splittings on the surface 0.29 eV (31%) too low and the 3 recombinations 0.28 eV (22%) too high. In rev-vdW-DF2, 29 differences between them of over 0.2 eV (0.87 on average) were 58% off, and 86% had the right sign. So rev-vdW-DF2 missed our pass mark (0.2 eV and 25%, with differences under 50% off and 85% right in sign). RPBE met it. Trends between faces are barely tested. No measured case had a halogen, a precursor or a large ligand, or was on Mo or a silicide.", "A random 162 steps were searched again on PET-MAD alone, about three times as hard and from another seed. In rev-vdW-DF2 its top was over 0.1 eV lower (about 14% of a typical barrier) in 24, and that much higher in 11. Only 10 of the lower ones were converged saddles that lead to the products, and those were at most 0.5 eV lower.", "As a test of the program alone, VASP made r²SCAN+rVV10 single points on the same structures for 1099 steps of smaller fragments without spin. Its barriers differed from our DFT code's by a mean 0.004 eV (0.6% of their mean size), and by at most 0.03."], "outcome": "The top is a saddle that was converged on DFT's forces, with a negative curvature along its mode. DFT relaxations from its two sides gave the structures before and after it. Those could stop at 0.05 eV/Å, so either may be a shelf and no true minimum.", "top_above_the_reactants_eV": {"rev-vdW-DF2": 0.05, "r²SCAN+rVV10": 0.04, "optB88-vdW": 0.06, "RPBE": 0.05, "range": "0.02 eV, of values near zero (0.02 eV without RPBE)"}, "top_above_the_free_molecule_eV": {"rev-vdW-DF2": -4.33, "r²SCAN+rVV10": -4.82, "optB88-vdW": -4.16, "RPBE": -2.29, "range": "2.53 eV, 65% of their mean size (0.66 eV without RPBE)", "signs": "agree"}, "reaction_energy_eV": {"rev-vdW-DF2": -0.44, "r²SCAN+rVV10": -0.47, "optB88-vdW": -0.41, "RPBE": -0.27, "range": "0.20 eV, 50% of their mean size (0.06 eV without RPBE)", "signs": "agree"}, "rates": {"about": "By transition-state theory, at kT/h over the highest in free energy of the top and the two sides, with no tunnelling, diffusion or count of equivalent paths. Where two fragments meet, a constant is per site, and is to be multiplied by both coverages. The adsorbate's atoms vibrate harmonically on a rigid slab, with imaginary modes and those under 50 cm⁻¹ raised to that, which understates the entropy of what is loosely bound.", "°C": [200, 300, 400], "forward": {"rev-vdW-DF2_zero_point_change_to_the_top_eV": -0.05, "rev-vdW-DF2_prefactor_over_the_top_at_300_°C_per_s": "1.1e+13", "log10_rate_constant_per_s": {"rev-vdW-DF2": [13.0, 13.1, 13.1], "r²SCAN+rVV10": [13.0, 13.1, 13.1], "optB88-vdW": [12.9, 13.0, 13.1], "RPBE": [13.0, 13.1, 13.1], "range": [0.1, 0.1, 0.0], "range_without_RPBE": [0.1, 0.1, 0.0]}}, "backward": {"rev-vdW-DF2_zero_point_change_to_the_top_eV": -0.01, "rev-vdW-DF2_prefactor_over_the_top_at_300_°C_per_s": "2.5e+13", "log10_rate_constant_per_s": {"rev-vdW-DF2": [8.3, 9.2, 9.9], "r²SCAN+rVV10": [7.9, 8.9, 9.7], "optB88-vdW": [8.5, 9.4, 10.1], "RPBE": [10.1, 10.7, 11.1], "range": [2.2, 1.8, 1.4], "range_without_RPBE": [0.6, 0.5, 0.4]}}, "from_the_gas": {"about": "Of an ideal gas that is trapped at every collision, and then either leaves or takes this step, on 15 sites a nm².", "collisions_per_site_and_s_at_10_Pa": [7100.0, 6400.0, 5900.0], "log10_chance_per_collision": {"rev-vdW-DF2": [0.0, 0.0, 0.0], "r²SCAN+rVV10": [0.0, 0.0, 0.0], "optB88-vdW": [0.0, 0.0, 0.0], "RPBE": [0.0, 0.0, 0.0], "range": [0.0, 0.0, 0.0], "range_without_RPBE": [0.0, 0.0, 0.0]}}}, "in_rev-vdW-DF2": {"apart": {"SiH3OC(CH3)(CHC(CH3)(O))*": "C to 1 Mo (×2); O to 2 Mo; C to 2 Mo; Si to 4 Mo; H to 1 Mo (×2)", "SiH2OC(CH3)(CHC(CH3)(O))*": "C to 1 Mo (×2); O to 2 Mo (×2); C to 2 Mo; Si to 3 Mo; H to 1 Mo", "H*": "H to 3 Mo"}, "along_the_path": {"before": {"eV_against_the_top_on_the_structures_mesh": -0.05, "parting_Si15–H16_Å": 1.74, "bonded": "C to 1 Mo (×2); O to 2 Mo; C to 2 Mo; Si to 4 Mo; H to 1 Mo (×2)"}, "top": {"eV_against_the_top_on_the_structures_mesh": 0.0, "parting_Si15–H16_Å": 1.99, "bonded": "C to 1 Mo (×2); O to 2 Mo; C to 2 Mo; Si to 4 Mo; H to 1 Mo (×2)"}, "after": {"eV_against_the_top_on_the_structures_mesh": -0.37, "parting_Si15–H16_Å": 3.34, "bonded": "C to 1 Mo (×2); O to 3 Mo; C to 2 Mo; Si to 4 Mo; H to 3 Mo; H to 1 Mo"}}, "at_the_top": {"bonds_to_the_slab_Å": {"C5–Mo(s)": [2.19], "O6–Mo(s)": [2.11, 2.17], "C7–Mo(s)": [2.51, 2.54], "C9–Mo(s)": [2.28], "Si15–Mo(s)": [2.55, 2.57, 2.98, 3.03], "H16–Mo(s)": [1.79], "H18–Mo(s)": [1.81]}, "own_bonds_Å": {"C1–C5": 1.5, "C5–O6": 1.42, "C5–C7": 1.45, "C7–C9": 1.46, "C9–C10": 1.52, "C9–O14": 1.42, "O14–Si15": 1.69, "Si15–H17": 1.5, "Si15–H18": 1.74}, "bader_charge_e": -1.71, "bader_charges_e": {"C1": 0.04, "C5": 0.26, "O6": -1.09, "C7": -0.21, "C9": 0.29, "C10": 0.03, "O14": -1.31, "Si15": 1.72}, "work_function_eV": {"clean": 4.84, "with_it": 4.5}, "d_band_centre_of_the_bonded_atoms_when_clean_eV": -0.21, "largest_move_of_a_slab_atom_Å": 0.19, "wavenumbers_cm-1": "494i 76 109 111 131 171 182 192 214 230 238 270 293 321 375 389 397 413 464 473 524 593 697 717 752 776 811 871 942 973 991 1004 1020 1056 1103 1188 1209 1341 1348 1355 1391 1411 1428 1432 1570 1617 2101 2893 2904 2950 2963 2992 3016 3024", "structure_Å": "C1 0.00 0.00 3.20; H2 -0.22 -1.04 3.46; H3 0.34 0.53 4.11; H4 -0.93 0.47 2.85; C5 1.06 0.05 2.13; O6 1.27 1.34 1.57; C7 2.27 -0.75 2.26; H8 2.11 -1.73 2.71; C9 3.63 -0.23 2.41; C10 3.88 1.12 3.04; H11 4.94 1.41 2.89; H12 3.72 1.04 4.14; H13 3.24 1.93 2.67; O14 4.50 -1.16 3.04; Si15 5.57 -2.03 2.07; H16 7.11 -0.82 1.71; H17 6.43 -2.67 3.11; H18 4.61 -3.46 1.85; Mo(s) 0.95 -0.75 0.09; Mo(s) 2.76 1.86 0.08; Mo(s) -0.05 1.94 0.03; Mo(s) 3.68 -0.70 0.19; Mo(s) 4.57 -3.28 0.05; Mo(s) 6.42 -0.70 0.06; Mo(s) 7.35 -3.34 -0.01"}}, "doubts": ["Some of these results are doubtful; see the notes after them."], "notes_on_the_results": {"doubts": ["On PET-MAD the molecule broke as it landed in 86 of 112 tries, so it probably also has a faster way to split than this one."]}, "run_times": ["a search for a fragment's poses with the learned potential PET-MAD (82 atoms): 867 s on 16 vCPUs (AMD EPYC).", "a search for a step's saddles with the learned potential PET-MAD (82 atoms): 352 s on 16 vCPUs (AMD EPYC).", "rev-vdW-DF2 search for a saddle and its ends in our DFT code, with the learned potential PET-MAD choosing the steps, 2 runs (82 atoms): 556 to 2,505 s each on 16 vCPUs (AMD EPYC, Intel Xeon).", "rev-vdW-DF2 relaxation of a slab in our DFT code (64 atoms): 29 s on 16 vCPUs (AMD EPYC).", "rev-vdW-DF2 single point on a slab in our DFT code, with a search for lower electronic states, 3 runs (64 to 82 atoms): 20 to 339 s each on 16 vCPUs (AMD EPYC).", "r²SCAN+rVV10 single point on a slab in our DFT code, with a search for lower electronic states, 2 runs (64 to 82 atoms): 166 to 230 s each on 16 vCPUs (AMD EPYC).", "optB88-vdW single point on a slab in our DFT code, with a search for lower electronic states, 2 runs (64 to 82 atoms): 41 to 55 s each on 16 vCPUs (AMD EPYC).", "RPBE single point on a slab in our DFT code, with a search for lower electronic states, 2 runs (64 to 82 atoms): 45 to 46 s each on 16 vCPUs (AMD EPYC).", "searches for saddles and their ends with a learned potential, and not DFT (82 atoms): 8 s on one shared H100.", "rev-vdW-DF2 force constants of an adsorbate by finite differences in our DFT code, 3 runs (82 atoms): 553 to 636 s each on 16 vCPUs (AMD EPYC)."]}